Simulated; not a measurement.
{"film": "hydrogenated amorphous silicon, with 10% H", "guest": "Zn", "charge": "0", "method": "Plane-wave PAW DFT in our DFT code, at Γ, in fixed periodic cells with one added atom of the guest. Many starts were proposed by a learned potential, and r²SCAN found every structure here, with a cutoff of 330 eV, coarse grids and a held total spin. Energies are single points at those structures, with a free spin and the program's search for lower electronic states, in r²SCAN, r²SCAN+rVV10 and PBEsol at 570 eV, and in HSE06 and DD-PBE0 at 510 eV. (The cutoffs are smooth, and the program's warnings quote their upper ends, 10% higher.) Another method may prefer another site, spin or path than r²SCAN's. DD-PBE0 is PBE0 with 1/ε∞ of exact exchange, here 0.09. A full shell with a wide gap was tested for a magnetic state only in r²SCAN. There is no spin–orbit coupling, and no thermal or zero-point term. A cell's highest filled and lowest empty Kohn–Sham levels are given where they lie at the guest, shifted for its images, which can put them outside the gap.", "cells": "The film is modelled by 6 periodic cells, with no surface, which were chosen from 20 for a low energy, a wide gap and few dangling bonds. First learned NEP potentials quenched them from the melt at a median rate of about 20 K/ps and a chosen density, with springs against gas molecules, and the learned PET-MAD-S 1.6 annealed those. r²SCAN, in an earlier build of our DFT code, then aged each by keeping whichever of over 100 local disturbances lowered it, and r²SCAN+rVV10 relaxed it to zero stress. This record uses 3 of them.", "check_against_measurements": "This has only loose comparisons, with trap-limited diffusion in amorphous silicon without hydrogen. r²SCAN's barriers of Cu⁺, Ag⁺ and Li⁺ are 9%, 27% and 41% under those, and neutral Au's is 29% over. In the method's main check, which it missed, singly charged ions' barriers in SiO₂ and As₂Se₃ were about a quarter too low.", "known_errors": "Cells' barriers scatter by a median 21% of their mean. A missed chain leaves a barrier too high, and a missed site too low. Searched twice as hard from another seed, 11 barriers under 2.8 eV moved by a mean of 7% (37% at worst). Higher ones are usually too high: 11 moved by a mean of 12% (39% at worst), mostly downwards. The RPA, at r²SCAN's structures, differed from 113 full shells' barriers by a mean of 4%, and VASP's r²SCAN from 14 barriers by 1%. In cells four times as large, 9 barriers at charge +1 moved by a mean of 1.4%, and 3 other saddles weren't found again. Real films have rarer and deeper traps, and other defects, than a few small cells do.", "film_alone": {"atoms_in_a_cell": {"H": 12, "Si": 108}, "density_g_per_cm3": 2.16, "r²SCAN_permittivity_at_Γ_as_a_median_of_three_cells": {"static": 11.52, "optical": 11.04}, "gap_at_Γ_eV": {"r²SCAN": 1.27, "r²SCAN+rVV10": 1.26, "PBEsol": 1.04, "HSE06": 1.65, "DD-PBE0": 1.51}}, "definitions": "A cell's barrier is the highest top on the lowest chain of hops found that takes the guest from its lowest site to a site at least 10 Å away, and counts from the lowest site. The search, in r²SCAN, pulled the guest from the low sites in many directions, ran elastic bands between some of them, converged the saddles that mattered, and relaxed to both sides of each. The other methods were run only at the first site and r²SCAN's one or two highest tops, so they can miss their own highest. It's that atom's own barrier, with no field and no other defect. The charge is the whole cell's, and the barrier has no correction for its images. The film's strain energy is that of its atoms as they stand, with the guest taken away, over the untouched film. Its lasting change compares the last site with the first, each emptied and relaxed. Two of the film's atoms count as bonded up to 0.33 Å over their covalent radii's sum, unless both are Si, Ge, B or P and they share two or more N, O or C neighbours. A bond is listed as broken or made only if their distance also changes by over 0.5 Å, and a metal's contacts with metals, Si or Ge aren't listed.", "this_charge's_mean_energy_over_the_stablest_at_mid-gap_eV": {"r²SCAN": 0.0, "HSE06": 0.0}, "methods_spread_percent_of_r²SCAN's": 19, "methods_agree_on_the_cells'_order": false, "rates": {"about": "log₁₀ of the rate a second of such a move, from each method's mean barrier, with an assumed prefactor of 10¹³ a second, no field, and the film and the charge unchanged. An error of 0.2 eV is 1.5 powers of ten at 400 °C.", "100 °C": {"r²SCAN": -12.8, "r²SCAN+rVV10": -12.7, "PBEsol": -9.4, "HSE06": -14.3, "DD-PBE0": -11.9, "r²SCAN's_slowest_and_fastest_cells": [-14.1, -10.4]}, "400 °C": {"r²SCAN": -1.3, "r²SCAN+rVV10": -1.2, "PBEsol": 0.6, "HSE06": -2.1, "DD-PBE0": -0.8, "r²SCAN's_slowest_and_fastest_cells": [-2.0, 0.0]}}, "by_cell": {"cell 1": {"search": "6 paths that a learned potential proposed, 115 pulls (21 of them drawing together atoms of the film that had lost a bond) and 15 bands met 72 sites and 1 converged saddles, in 12,043 force calls, of which the last 4,040 gained little or nothing.", "r²SCAN": {"lowest_site": {"film's_bonds_changed": {"broken": {"Si–Si": 2}, "made": {"Si–Si": 1}}, "neighbours_Å": "Si 2.39, Si 2.45, Si 2.57, Si 2.68", "cell's_moment_μB": 0, "film's_strain_energy_eV": 1.25}, "highest_top": {"distance_from_the_lowest_site_Å": 5.3, "film's_bonds_changed_since_then": {"broken": {"Si–Si": 2}, "made": {"Si–Si": 2}}, "neighbours_Å": "Si 2.35, Si 2.37, Si 2.63, Si 2.69", "cell's_moment_μB": 0, "film's_strain_energy_eV": 2.74, "atoms_within_3.6_Å_of_the_guest_xyz": "Si 0.52 -2.18 0.72; Si 1.78 1.18 -1.02; Si -1.31 1.25 1.91; Si 0.21 -0.70 2.59; Si 0.00 2.33 -2.15; Si -2.86 1.44 -0.02"}, "hops": [{"top_eV": 0.87, "neighbours_at_the_top_Å": "Si 2.33, Si 2.33, Si 2.43", "next_site_eV": 0.34, "neighbours_there_Å": "Si 2.37, Si 2.37, Si 2.52, Si 2.69", "guest_moves_Å": 2.1, "film's_largest_move_Å": 1.3}, {"top_eV": 0.72, "top_is": "the highest point of a pull or a band, as no saddle converged", "neighbours_at_the_top_Å": "Si 2.36, Si 2.44, Si 2.57, Si 2.83, Si 2.90", "next_site_eV": 0.16, "neighbours_there_Å": "Si 2.27, Si 2.33, Si 2.48, Si 2.53", "guest_moves_Å": 1.8, "film's_largest_move_Å": 1.5}, {"top_eV": 2.01, "top_is": "the highest point of a pull or a band, as no saddle converged", "neighbours_at_the_top_Å": "Si 2.35, Si 2.37, Si 2.63, Si 2.69", "next_site_eV": 0.66, "neighbours_there_Å": "H 1.88, H 1.98, Si 2.43", "guest_moves_Å": 4.7, "film's_largest_move_Å": 1.0, "lesser_sites_passed": 1}, {"top_eV": 1.7, "top_is": "the highest point of a pull or a band, as no saddle converged", "neighbours_at_the_top_Å": "none (the nearest is H at 2.15)", "next_site_eV": 1.31, "neighbours_there_Å": "Si 2.63, Si 2.80, Si 2.81, Si 2.85, Si 2.86", "guest_moves_Å": 6.3, "film's_largest_move_Å": 0.9, "lesser_sites_passed": 1}], "film's_bonds_changed_at_the_end": {"broken": {"Si–Si": 1}, "made": {"Si–Si": 2}}, "lasting_change_in_the_film_eV": -1.04}}, "cell 2": {"search": "110 pulls and 18 bands met 106 sites and 1 converged saddles, in 10,602 force calls, of which the last 4,318 gained little or nothing.", "r²SCAN": {"lowest_site": {"film's_bonds_changed": {"broken": {"Si–Si": 2}, "made": {"Si–Si": 1}}, "neighbours_Å": "Si 2.38, Si 2.44, Si 2.60, Si 2.71, Si 2.88", "cell's_moment_μB": 0, "film's_strain_energy_eV": 1.67}, "highest_top": {"distance_from_the_lowest_site_Å": 8.2, "film's_bonds_changed_since_then": {"broken": {"Si–Si": 4}, "made": {"Si–Si": 3}}, "neighbours_Å": "Si 2.32, Si 2.42, Si 2.45, Si 2.58, Si 2.59, Si 2.65", "cell's_moment_μB": 0, "film's_strain_energy_eV": 2.57}, "hops": [{"top_eV": 1.71, "top_is": "the highest point of a pull or a band, as no saddle converged", "neighbours_at_the_top_Å": "Si 2.37, Si 2.46, Si 2.55, Si 2.64, Si 2.66, Si 2.74", "next_site_eV": 1.03, "neighbours_there_Å": "Si 2.53, Si 2.58, Si 2.62, Si 2.68, Si 2.74, Si 2.76, Si 2.92", "guest_moves_Å": 6.0, "film's_largest_move_Å": 1.3, "lesser_sites_passed": 2}, {"top_eV": 1.98, "top_is": "the highest point of a pull or a band, as no saddle converged", "neighbours_at_the_top_Å": "Si 2.32, Si 2.42, Si 2.45, Si 2.58, Si 2.59, Si 2.65", "next_site_eV": 0.29, "neighbours_there_Å": "Si 2.43, Si 2.55, Si 2.69, Si 2.87", "guest_moves_Å": 4.6, "film's_largest_move_Å": 0.3}, {"top_eV": 1.89, "top_is": "the highest point of a pull or a band, as no saddle converged", "neighbours_at_the_top_Å": "Si 2.33, Si 2.36, Si 2.64, Si 2.65, Si 2.69", "next_site_eV": 0.97, "neighbours_there_Å": "Si 2.35, Si 2.54, Si 2.59, Si 2.72, Si 2.74", "guest_moves_Å": 2.1, "film's_largest_move_Å": 1.3}], "film's_bonds_changed_at_the_end": {"broken": {"Si–Si": 2}, "made": {"Si–Si": 2}}, "lasting_change_in_the_film_eV": 1.3}}, "cell 3": {"search": "4 paths that a learned potential proposed, 381 pulls (39 of them drawing together atoms of the film that had lost a bond) and 31 bands met 177 sites and 4 converged saddles, in 32,017 force calls, of which the last 3,430 gained little or nothing.", "r²SCAN": {"lowest_site": {"film's_bonds_changed": {"broken": {"Si–H": 1, "Si–Si": 4}, "made": {"Si–H": 1, "Si–Si": 3}}, "neighbours_Å": "H 2.01, Si 2.31, Si 2.35", "cell's_moment_μB": 0, "film's_strain_energy_eV": 0.58, "atoms_within_3.6_Å_of_the_guest_xyz": "H 1.28 -1.41 -0.67; Si 0.70 0.22 2.19; Si -1.25 0.95 -1.75; Si 2.58 -0.92 -1.32; H -0.16 1.39 -2.70; Si 1.20 2.53 1.59; Si -1.49 0.39 3.19"}, "highest_top": {"distance_from_the_lowest_site_Å": 5.2, "film's_bonds_changed_since_then": {"broken": {"Si–Si": 4}, "made": {"Si–Si": 4}}, "neighbours_Å": "Si 2.39, Si 2.48, Si 2.49, Si 2.50, Si 2.68", "cell's_moment_μB": 0, "film's_strain_energy_eV": 0.55, "atoms_within_3.6_Å_of_the_guest_xyz": "Si -1.82 -1.37 0.71; Si 1.87 1.62 0.16; Si -2.03 1.30 0.63; Si 1.41 0.50 -2.00; H 1.57 -0.97 -1.71; Si -0.02 2.22 1.51; Si -0.89 -3.28 -0.34; H 2.29 -2.58 -0.24; Si 3.34 -0.13 0.90"}, "hops": [{"top_eV": 0.54, "top_is": "the highest point of a pull or a band, as no saddle converged", "neighbours_at_the_top_Å": "Si 2.41, Si 2.47, Si 2.75, Si 2.75", "next_site_eV": 0.04, "neighbours_there_Å": "H 2.00, Si 2.34, Si 2.38, Si 2.78", "guest_moves_Å": 1.9, "film's_largest_move_Å": 1.1}, {"top_eV": 1.15, "top_is": "the highest point of a pull or a band, as no saddle converged", "neighbours_at_the_top_Å": "H 1.68, H 1.71, Si 2.31", "next_site_eV": 0.84, "neighbours_there_Å": "H 1.81, H 1.92, Si 2.41, Si 2.51, Si 2.83", "guest_moves_Å": 2.3, "film's_largest_move_Å": 1.2}, {"top_eV": 1.45, "top_is": "the highest point of a pull or a band, as no saddle converged", "neighbours_at_the_top_Å": "Si 2.50, Si 2.51, Si 2.82, Si 2.85", "next_site_eV": 1.11, "neighbours_there_Å": "H 2.02, Si 2.52, Si 2.77, Si 2.82", "guest_moves_Å": 0.6, "film's_largest_move_Å": 1.2}, {"neighbours_at_the_top_Å": "Si 2.39, Si 2.48, Si 2.49, Si 2.50, Si 2.68", "next_site_eV": 1.31, "neighbours_there_Å": "Si 2.38, Si 2.46, Si 2.53, Si 2.57, Si 2.59, Si 2.67", "guest_moves_Å": 2.4, "film's_largest_move_Å": 1.4}, {"top_eV": 1.69, "top_is": "the highest point of a pull or a band, as no saddle converged", "neighbours_at_the_top_Å": "Si 2.41, Si 2.42, Si 2.49, Si 2.52, Si 2.66, Si 2.83", "next_site_eV": 0.89, "neighbours_there_Å": "Si 2.52, Si 2.59, Si 2.59, Si 2.59, Si 2.63, Si 2.75", "guest_moves_Å": 1.9, "film's_largest_move_Å": 1.4}, {"top_eV": 1.52, "neighbours_at_the_top_Å": "Si 2.42, Si 2.48, Si 2.62, Si 2.71, Si 2.78, Si 2.89", "next_site_eV": 1.14, "neighbours_there_Å": "Si 2.27, Si 2.39, Si 2.39, Si 2.69, Si 2.72", "guest_moves_Å": 4.1, "film's_largest_move_Å": 0.8, "lesser_sites_passed": 1}], "film's_bonds_changed_at_the_end": {"broken": {"Si–Si": 4}, "made": {"Si–Si": 4}}, "lasting_change_in_the_film_eV": -0.33}}}, "doubts": ["Some of these results are doubtful; see the notes after them."], "notes_on_the_results": {"doubts": ["The highest top in cell 1 is the highest point of a pull or a band, as no saddle converged, so it's rough.", "The highest top in cell 2 is the highest point of a pull or a band, as no saddle converged, so it's rough, and more often too high than too low.", "In cell 2 the guest leaves the film damaged, so a lower way probably exists, which may be a collective one."]}, "run_times": ["further relaxations at one charge, in r²SCAN at the searches' cutoff, in our DFT code, 3 runs (121 atoms): 4,074 to 5,865 s each on 8 vCPUs (Intel Xeon).", "a stretch of the search for hops, in r²SCAN at the searches' cutoff, in our DFT code, 12 runs (121 atoms): 1,001 to 8,407 s each on 16 vCPUs (AMD EPYC, Intel Xeon, Intel Xeon 6975P-C).", "searches for saddles and their ends with a learned potential, and not DFT, 4 runs (121 atoms): 244 to 423 s each on one shared H100.", "saddles from proposed paths, in r²SCAN at the searches' cutoff, in our DFT code, 2 runs (121 atoms): 10,525 to 18,906 s each on 8 vCPUs (Intel Xeon).", "bands that could complete a lower chain, in r²SCAN at the searches' cutoff, in our DFT code, 4 runs (121 atoms): 25 to 65 s each on one H100.", "single points in r²SCAN, with the search for lower states, in our DFT code, 11 runs (120 to 121 atoms): 130 to 1,464 s each on 8 vCPUs (AMD EPYC, AMD EPYC 9755, Intel Xeon, Intel Xeon 6975P-C).", "single points in r²SCAN, then r²SCAN+rVV10, then PBEsol, with the search for lower states, in our DFT code, 8 runs (121 atoms): 115 to 542 s each on 8 vCPUs (AMD EPYC, AMD EPYC 9755, Intel Xeon, Intel Xeon 6975P-C).", "single points in HSE06, then DD-PBE0, with the search for lower states, in our DFT code, 5 runs (121 atoms): 25 to 32 s each on one H100.", "relaxations of the film with the guest taken out, in r²SCAN at the searches' cutoff, in our DFT code, 3 runs (120 atoms): 1,615 to 1,797 s each on 4 vCPUs (AMD EPYC, AMD EPYC 9755, Intel Xeon).", "single points in HSE06, then DD-PBE0, with the search for lower states, in our DFT code, 3 runs (121 atoms): 388 to 649 s each on 16 vCPUs (AMD EPYC, Intel Xeon).", "a stretch of the search for hops, in r²SCAN at the searches' cutoff, in our DFT code, 2 runs (121 atoms): 711 to 792 s each on one H100."]}